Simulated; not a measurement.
{"formula": "AgRuO4", "space_group": "P-1", "property": "a calculation that gave no result", "of": {"calculation": "magnetocrystalline anisotropy", "settings": {"functional": "r2SCAN", "self-consistent": false}}, "method": {"name": "magnetocrystalline anisotropy, for the crystal as relaxed in r²SCAN", "program": "dft"}, "notes": ["The remaining notes are on the crystal's structure and ground state.", "r²SCAN can choose the wrong magnetic order, or give one to a crystal that really has none."], "caution": "The crystal's structure or ground state is in some doubt; see the notes after the results.", "structure": {"cell": {"a": 4.906, "b": 5.379, "c": 6.427, "alpha": 68.25, "beta": 74.35, "gamma": 88.49}, "sites": [["Ag", "2i", 0.146, 0.3538, 0.296], ["Ru", "2i", 0.2961, 0.0986, 0.832], ["O", "2i", -0.0021, 0.1627, 0.0928], ["O", "2i", 0.1991, 0.3788, 0.6229], ["O", "2i", 0.4252, 0.7666, 0.0898], ["O", "2i", 0.4381, -0.0006, 0.4131]], "relaxed_in": "r²SCAN", "starting_structure": "a calculated one from the Alexandria database"}, "ground_state": {"method": "r²SCAN", "program": "dft", "energy_above_hull_meV_per_atom": 49, "magnetic_order": "antiferromagnetic"}, "notes_on_the_results": {"notes": ["The anisotropy is not settled, since second variation couldn't be solved, and self-consistent runs alone aren't made for an order of so low a symmetry. The finest k-mesh has 112 points, with a smearing of 0.05 eV.", "The remaining notes are on the crystal's structure and ground state.", "Another structure of this formula, one from the Materials Project in space group I4_1/a, lies 32 meV per atom below the crystal.", "Without a U, the gap in r²SCAN of a compound with moments on an open d shell can be several times too narrow.", "The ground state leaves out spin–orbit coupling, which is strong on Ru, and can change or remove the moments, and with them the order and any gap."]}, "run_times": {"this_calculation": ["r²SCAN single point with force-theorem magnetic anisotropy, stopped by an error (12 atoms, 112 k-points, spin-polarised): 81 s on 16 vCPUs (Intel Xeon).", "r²SCAN single point (12 atoms, 112 k-points, spin-polarised): 46 s on 16 vCPUs (Intel Xeon).", "pymatgen, Ewald sums of magnetic dipoles: 1 s on 4 vCPUs (AMD EPYC).", "Together these used 34 vCPU-minutes."]}}